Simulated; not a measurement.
{"formula": "TlMnScS3", "space_group": "Cmcm", "property": "magnetocrystalline anisotropy and orbital moments", "method": {"name": "r²SCAN with spin–orbit coupling, in the projected form, by second variation", "program": "dft", "known_error": "On insulators with first-row d³ or high-spin d⁵ ions in our tests, it missed the measured anisotropy by up to 0.35 meV per magnetic atom. On eight of those in the DFT code, second variation missed by up to 0.13 meV, which was half of that crystal's measured value, and gave the wrong sign for one with a tiny anisotropy. r²SCAN has no unique form for spins that can tilt. On 60 random magnets with small cells, in the DFT code but with older PAW data and coarser k-meshes, the spin–orbit part in its multicollinear form, which we trust less, differed from the projected form's by a median of 21%, and had the other sign for 6. In the projected form, second variation came within 10% of self-consistent runs for 56 of the 58 of those that had both."}, "notes": ["In the calculated order, spins are opposed in all of the Mn–Mn pairs at 3.81 Å and in none at 5.28 Å. The real crystal's pattern can be another.", "With so heavy an element, second variation can be a third off a self-consistent result.", "The anisotropy is for 0 K, and includes the dipolar energy. We haven't tested the orbital moments against measurements.", "An element's sites are numbered as they come in the structure.", "The remaining notes are on the crystal's structure and ground state.", "r²SCAN can choose the wrong magnetic order, or give one to a crystal that really has none."], "caution": "Some of these results are doubtful; see the notes after them.", "structure": {"cell": {"a": 3.812, "b": 14.134, "c": 10.205}, "sites": [["Tl", "4c", 0, 0.2634, 0.25], ["Mn", "4c", 0, 0.5486, 0.25], ["Sc", "4a", 0, 0, 0], ["S", "4c", 0, 0.9475, 0.25], ["S", "8f", 0, 0.3783, 0.5459]], "relaxed_in": "r²SCAN", "starting_structure": "a calculated one from the Alexandria database"}, "values": {"anisotropy_constant_MJ_per_m3": 0.065, "anisotropy_energy_meV_per_magnetic_atom": 0.056, "easy_axis": "[−0.13 1 0]", "hard_axis": "[1 0.01 0]", "direction_is_clear_of_the_known_error": false, "orbital_moments_μB": {"spins along [−0.13 1 0]": {"Mn": 0.009}, "spins along c": {"Mn": 0.005}}}, "ground_state": {"method": "r²SCAN", "program": "dft", "energy_above_hull_meV_per_atom": 43, "magnetic_order": "antiferromagnetic"}, "notes_on_the_results": {"notes": ["Spin–orbit coupling is added to the collinear state by second variation. In r²SCAN the spin moments within atomic spheres are Mn ±3.91, S2 ±0.04 μB. Without spin–orbit coupling, and on a rough k-mesh, the gap is about 1.6 eV.", "The easiest direction comes out as [−0.13 1 0]. Spins along c cost 0.056 meV per magnetic atom more, and along [1 0.01 0], the hardest, 0.093. The barrier between the first two is K = 0.065 MJ/m³. In our tests on insulators semilocal functionals have missed by as much as this K, so which direction is easiest is in some doubt. The order has less symmetry than the crystal, and this is for the domain whose spins are reversed by the shortest step along [1 −1 0] and kept by that along [110].", "In meV per magnetic atom, the energy along c less that along [−0.13 1 0] is made of +0.066 from spin–orbit coupling in second variation and −0.011 from the dipolar fields between the atoms (without a sample's shape). Half the change in each element's spin–orbit energy is Tl +0.002, Mn +0.043, Sc −0.004, S +0.029. That splits what two elements cause together equally between them, and would add up to the first part if second order were exact.", "Orbital moments are means over a site's atoms, projected on orthogonalised (Löwdin) atomic orbitals, in second variation, and positive where parallel to the atom's spin.", "The dipolar part is summed over the spin density of the run without spin–orbit coupling. It leaves out each atom's field on itself, taking an atom to be all the points that lie nearest to it. With touching spheres as the atoms, it would be −0.004 meV per magnetic atom, in place of −0.011.", "In its projected form, r²SCAN sees the spin density only along the direction that is being tested, so a tilt of the spins away from that direction has no exchange field.", "The finest k-mesh has 160 points, with a smearing of 0.05 eV. The directions are compared by their free energies at that smearing. The PAW data and the cutoff, of 528 eV, are the defaults of the DFT code.", "The remaining notes are on the crystal's structure and ground state.", "Without a U, the gap in r²SCAN of a compound with moments on an open d shell can be several times too narrow."]}, "run_times": {"this_property": ["r²SCAN single point (24 atoms, 20 k-points, spin-polarised): 33 s on 8 vCPUs (Intel Xeon).", "NumPy and SciPy, dipolar sum over the spin density: 23 s on 8 vCPUs (Intel Xeon).", "r²SCAN single point with force-theorem magnetic anisotropy, continued from the converged state, 2 runs (24 atoms, 20 k-points, spin-polarised): 2.0 min and 5.0 min (160-point k-mesh for the non-self-consistent bands) on 8 vCPUs (Intel Xeon).", "Together these used 63 vCPU-minutes."]}}